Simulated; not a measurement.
{"material": "amorphous Ta₀.₈Sc₀.₂O₂.₃ on 4H-SiC", "family": "amorphous insulators on GaN and silicon carbide", "design": {"channel": "4H-SiC", "host": "Ta", "guest": "Sc", "share": 0.2, "nitrogen": 0}, "what": "one cell of amorphous Ta₀.₈Sc₀.₂O₂.₃", "formula": "Sc6Ta24O69", "method": "Quenched from the melt with the learned potential PET-MAD, which also gave the vibrations, and relaxed with its cell in r²SCAN (our DFT code). The gap with vibrations is from one snapshot, so its difference from the gap at rest is noisy. A gap is at Γ. It passes over one filled level for every 20 anions, and up to as many empty ones that are spread over fewer than ten atoms. The optical permittivity is from r²SCAN in VASP.", "check_against_measurements": {"summary": "Barriers for holes were compared with 18 photoemission values from three groups, mostly of simple oxides on GaN. A change of insulator within one group's values was 0.63 eV off, against 1.03 eV for predicting no change, but among the metal oxides alone it was hardly better than predicting no change. Barriers for electrons failed the same check (1.6 eV off, no better than no change), and oxynitrides, the interface's own dipole and the other properties are unchecked.", "properties": {"barrier for holes": {"bar": "missed, with an error in a change of 0.63 eV, where 0.5 was allowed and predicting no change gives 1.03", "least_change_taken_as_resolved": "0.65 eV"}}, "failed": {"barrier for electrons": "an error in a change of 1.63 eV, against a bar of 0.50 and 1.60 for predicting no change"}}, "known_limit": "Against 12 measured cases on GaN and SiC, ten of this method's conduction edges were within about 0.8 eV, as often high as low. MgO's was about 3 eV too low, and that of an oxide of Al and Ti 1.5 eV too high. So a change in the barrier for electrons between insulators was no better than predicting none.", "caveats": ["By our own rule, a cell is partly crystallised if its cations' strongest Bragg peak is over half a perfect crystal's. Glassy ones have 0.15 to 0.4 of it, and some lie between.", "The hybrid's gaps of these glasses can miss those of real films by about 2 eV either way. Silica's is 9.9 eV against a measured 8.9 (Afanas'ev and Stesmans, 2000), and MgO's barriers on GaN are 2.3 eV for holes and 0.1 for electrons, against a measured 1.2 and 2.8 (Supardan and colleagues, 2019)."], "quench_ps": 13.8, "partly_crystallised": false, "density_g_cm3": 6.388, "optical_permittivity_zz": 3.859, "gap_ev": {"r2scan": 3.972, "hse06": 5.019, "dielectric_dependent_pbe0": 5.872, "dielectric_dependent_pbe0_with_vibrations": 5.617}, "cations": {"Sc": {"anions_around": 5.667, "median_bond_angstrom": 2.086}, "Ta": {"anions_around": 5.542, "median_bond_angstrom": 1.966}}, "largest_force_left_ev_angstrom": 0.051, "structure_from_learned_potential": {"lattice_angstrom": [[11.51, 0.0, 0.0], [0.0, 11.51, 0.0], [0.0, 0.0, 11.51]], "sites_fractional": [["Sc", 0.8853, 0.0705, 0.0818], ["O", 0.1627, 0.9743, 0.3138], ["O", 0.8736, 0.2311, 0.4766], ["O", 0.422, 0.8645, 0.9066], ["Ta", 0.5652, 0.7371, 0.3919], ["Ta", 0.5265, 0.9521, 0.1745], ["Ta", 0.1938, 0.3339, 0.6246], ["Ta", 0.104, 0.2027, 0.8962], ["O", 0.8183, 0.6126, 0.1356], ["O", 0.752, 0.1229, 0.985], ["O", 0.9712, 0.6816, 0.9731], ["Ta", 0.0664, 0.5067, 0.4461], ["O", 0.1653, 0.7678, 0.1675], ["O", 0.0712, 0.4748, 0.616], ["O", 0.3979, 0.6768, 0.2765], ["Ta", 0.8357, 0.6941, 0.5785], ["Ta", 0.4821, 0.6266, 0.1437], ["O", 0.7104, 0.7515, 0.465], ["Sc", 0.3837, 0.0456, 0.9072], ["O", 0.9949, 0.1866, 0.0096], ["O", 0.2274, 0.106, 0.9321], ["O", 0.0312, 0.0088, 0.5406], ["O", 0.0829, 0.1766, 0.3579], ["O", 0.8479, 0.404, 0.0923], ["O", 0.5135, 0.8785, 0.3346], ["Sc", 0.7517, 0.2543, 0.5958], ["O", 0.8787, 0.8779, 0.0751], ["O", 0.8901, 0.8319, 0.6207], ["Ta", 0.9433, 0.2496, 0.3376], ["Ta", 0.3602, 0.8879, 0.6173], ["Sc", 0.2267, 0.6182, 0.2257], ["O", 0.4517, 0.2075, 0.8928], ["O", 0.5024, 0.4716, 0.6854], ["O", 0.778, 0.078, 0.6744], ["Ta", 0.5922, 0.4262, 0.3955], ["Ta", 0.5793, 0.849, 0.8415], ["O", 0.7337, 0.4165, 0.3047], ["Ta", 0.193, 0.9239, 0.1665], ["O", 0.4868, 0.9928, 0.5511], ["O", 0.5297, 0.7942, 0.1073], ["Ta", 0.7019, 0.4607, 0.1449], ["O", 0.6149, 0.5681, 0.05], ["O", 0.5737, 0.0218, 0.8258], ["O", 0.4676, 0.7536, 0.5521], ["O", 0.2253, 0.5847, 0.87], ["O", 0.6431, 0.125, 0.5012], ["Ta", 0.4917, 0.3252, 0.7786], ["O", 0.325, 0.12, 0.4448], ["O", 0.5399, 0.5714, 0.4644], ["O", 0.9037, 0.6008, 0.7058], ["O", 0.6965, 0.807, 0.9355], ["O", 0.8694, 0.1624, 0.2258], ["Ta", 0.0042, 0.8402, 0.9733], ["O", 0.5087, 0.6985, 0.7896], ["O", 0.5396, 0.4827, 0.2369], ["Ta", 0.6195, 0.0415, 0.6574], ["Ta", 0.5384, 0.6223, 0.646], ["O", 0.5219, 0.0672, 0.0458], ["O", 0.0328, 0.1144, 0.7812], ["O", 0.9521, 0.9007, 0.8405], ["O", 0.6346, 0.8722, 0.6866], ["O", 0.509, 0.0913, 0.2779], ["O", 0.333, 0.5029, 0.136], ["O", 0.6942, 0.6277, 0.6527], ["O", 0.2424, 0.9172, 0.5186], ["O", 0.4238, 0.4308, 0.9009], ["Ta", 0.9496, 0.5376, 0.0587], ["O", 0.3371, 0.3161, 0.6945], ["Ta", 0.9605, 0.4539, 0.7485], ["Sc", 0.941, 0.998, 0.6903], ["O", 0.3003, 0.7624, 0.7152], ["Ta", 0.1587, 0.0608, 0.4624], ["O", 0.1788, 0.8205, 0.9352], ["Ta", 0.6139, 0.2003, 0.9819], ["O", 0.0971, 0.335, 0.7672], ["O", 0.8512, 0.3506, 0.7054], ["O", 0.5629, 0.2053, 0.6805], ["Ta", 0.2911, 0.4733, 0.976], ["O", 0.6857, 0.9401, 0.172], ["O", 0.089, 0.5352, 0.1359], ["Ta", 0.3023, 0.7372, 0.8785], ["O", 0.6377, 0.3158, 0.8598], ["O", 0.6293, 0.3139, 0.0963], ["O", 0.6304, 0.6816, 0.2537], ["O", 0.1587, 0.1882, 0.5808], ["O", 0.3492, 0.9944, 0.7345], ["O", 0.6807, 0.3911, 0.5247], ["O", 0.2013, 0.401, 0.4731], ["Sc", 0.7258, 0.7767, 0.1077], ["O", 0.07, 0.976, 0.0716], ["O", 0.9914, 0.4107, 0.3358], ["Ta", 0.4858, 0.1309, 0.4286], ["O", 0.3462, 0.9535, 0.1285], ["O", 0.1979, 0.3453, 0.968], ["O", 0.9651, 0.4639, 0.9101], ["O", 0.9374, 0.6127, 0.4765], ["O", 0.4932, 0.2967, 0.4116], ["O", 0.1599, 0.6141, 0.3809], ["O", 0.3818, 0.6572, 0.0054]]}, "structure_after_r2scan": {"lattice_angstrom": [[11.152, -0.071, -0.138], [-0.071, 11.26, 0.062], [-0.138, 0.062, 11.835]], "sites_fractional": [["Sc", 0.8827, 0.0531, 0.0886], ["O", 0.1351, 0.965, 0.3188], ["O", 0.868, 0.2446, 0.4478], ["O", 0.4239, 0.8642, 0.9111], ["Ta", 0.5607, 0.7337, 0.3806], ["Ta", 0.5367, 0.9593, 0.1732], ["Ta", 0.1825, 0.3418, 0.6396], ["Ta", 0.1042, 0.1997, 0.8973], ["O", 0.8319, 0.5979, 0.1254], ["O", 0.7637, 0.1144, 0.9769], ["O", 0.9843, 0.6692, 0.9719], ["Ta", 0.0719, 0.5248, 0.4619], ["O", 0.18, 0.756, 0.1762], ["O", 0.0225, 0.4334, 0.6039], ["O", 0.4138, 0.6672, 0.2824], ["Ta", 0.8286, 0.6962, 0.5868], ["Ta", 0.4908, 0.6243, 0.1399], ["O", 0.7019, 0.7449, 0.4746], ["Sc", 0.391, 0.0453, 0.8994], ["O", 0.998, 0.1713, 0.0077], ["O", 0.2252, 0.0902, 0.9157], ["O", 0.0065, 0.0375, 0.532], ["O", 0.0659, 0.1929, 0.3374], ["O", 0.8918, 0.3918, 0.1506], ["O", 0.521, 0.8845, 0.3307], ["Sc", 0.7665, 0.2424, 0.578], ["O", 0.8839, 0.8619, 0.0672], ["O", 0.8839, 0.8373, 0.6283], ["Ta", 0.9211, 0.2774, 0.3064], ["Ta", 0.3516, 0.8867, 0.6089], ["Sc", 0.2375, 0.6041, 0.2378], ["O", 0.4544, 0.2101, 0.9019], ["O", 0.4841, 0.4728, 0.6825], ["O", 0.763, 0.0774, 0.6706], ["Ta", 0.5994, 0.4229, 0.4022], ["Ta", 0.5772, 0.8525, 0.8368], ["O", 0.7489, 0.3944, 0.312], ["Ta", 0.193, 0.9172, 0.1825], ["O", 0.4745, 0.9948, 0.5293], ["O", 0.5303, 0.7951, 0.1105], ["Ta", 0.7186, 0.4545, 0.1567], ["O", 0.6248, 0.5693, 0.0589], ["O", 0.5915, 0.0248, 0.8356], ["O", 0.4434, 0.7514, 0.5406], ["O", 0.225, 0.5771, 0.8676], ["O", 0.6294, 0.1382, 0.5077], ["Ta", 0.4842, 0.3323, 0.7857], ["O", 0.3134, 0.1189, 0.4045], ["O", 0.5377, 0.5672, 0.4651], ["O", 0.9004, 0.5965, 0.7105], ["O", 0.6929, 0.7919, 0.9284], ["O", 0.8577, 0.1559, 0.2195], ["Ta", 0.0129, 0.8347, 0.9664], ["O", 0.4812, 0.701, 0.7786], ["O", 0.5663, 0.4809, 0.2401], ["Ta", 0.5914, 0.0496, 0.6553], ["Ta", 0.5235, 0.6255, 0.6387], ["O", 0.5261, 0.0669, 0.0437], ["O", 0.0278, 0.1298, 0.7703], ["O", 0.9589, 0.9024, 0.8381], ["O", 0.6127, 0.8743, 0.6807], ["O", 0.5327, 0.1025, 0.2695], ["O", 0.3555, 0.4962, 0.1422], ["O", 0.6829, 0.631, 0.665], ["O", 0.2254, 0.9444, 0.5312], ["O", 0.4245, 0.4345, 0.9096], ["Ta", 0.9682, 0.5215, 0.0546], ["O", 0.3177, 0.3069, 0.7282], ["Ta", 0.94, 0.4408, 0.7537], ["Sc", 0.9331, 0.0052, 0.6888], ["O", 0.2734, 0.7816, 0.716], ["Ta", 0.1337, 0.0803, 0.4448], ["O", 0.1866, 0.8141, 0.9364], ["Ta", 0.6261, 0.1978, 0.973], ["O", 0.0911, 0.3497, 0.7836], ["O", 0.8285, 0.3335, 0.7162], ["O", 0.5333, 0.206, 0.6866], ["Ta", 0.2897, 0.4739, 0.9874], ["O", 0.7013, 0.9423, 0.1607], ["O", 0.1276, 0.5235, 0.1068], ["Ta", 0.3057, 0.7304, 0.8697], ["O", 0.642, 0.3167, 0.8561], ["O", 0.6582, 0.3158, 0.0852], ["O", 0.648, 0.6884, 0.2563], ["O", 0.1679, 0.2088, 0.5562], ["O", 0.3999, 0.994, 0.7234], ["O", 0.6898, 0.3943, 0.5285], ["O", 0.225, 0.4616, 0.5355], ["Sc", 0.7293, 0.7692, 0.0983], ["O", 0.078, 0.9639, 0.0733], ["O", 0.0222, 0.4283, 0.3475], ["Ta", 0.4781, 0.1286, 0.4119], ["O", 0.3496, 0.9592, 0.1546], ["O", 0.2025, 0.3344, 0.9752], ["O", 0.9332, 0.4436, 0.919], ["O", 0.9394, 0.629, 0.4868], ["O", 0.486, 0.3016, 0.4095], ["O", 0.1698, 0.629, 0.3852], ["O", 0.3832, 0.6519, 0.0059]]}, "run_times": ["r²SCAN and HSE06 on the channel's crystal in our DFT code (8 atoms): 8 s on 16 vCPUs (Intel Xeon).", "melt, quench and vibrations of the glass with PET-MAD, 6 runs (99 atoms): 1,970 to 3,091 s each on 4 vCPUs (AMD EPYC).", "r²SCAN relaxation of the glass in our DFT code, 6 runs (99 atoms): 125 to 1,124 s each on 16 vCPUs (AMD EPYC, Intel Xeon).", "levels of the glass in our DFT code, once with HSE06 and twice with dielectric-dependent PBE0, 6 runs (99 atoms): 198 to 1,037 s each on 16 vCPUs (AMD EPYC, Intel Xeon).", "melt and quench of the insulator on the channel with PET-MAD, 10 runs (279 atoms): 1,355 to 2,240 s each on 16 vCPUs (AMD EPYC).", "r²SCAN relaxation of the stack in our DFT code, 10 runs (375 atoms): 198 to 651 s each on 16 vCPUs (AMD EPYC, Intel Xeon)."]}